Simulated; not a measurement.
{"property": "core-level binding energies and their shifts (XPS)", "surface": "bare monoclinic ZrO₂(-111)", "species": "SiMe2(NMe2)2 (bis(dimethylamino)dimethylsilane), adsorbed whole. 2 of its N are each bonded to 1 Zr of the surface.", "structure_from": "r²SCAN+rVV10 in our DFT code relaxed it, after a search with a learned potential. It's the lowest structure found in which the adsorbate stays whole, and its reactions, which may lead lower, weren't searched for. In that functional it lies at -1.83 eV from the clean slab and the free adsorbate.", "series": ["Core levels after adsorption of SiMe2(NMe2)2 on bare oxides, changing the oxide", "Core levels after adsorption of SiMe2(NMe2)2 on monoclinic ZrO₂(-111), changing how the surface is ended"], "slab": "The slab was cut from the bulk crystal, with 3 trilayers, of which the lowest is held. Its back is bare and relaxed. Here its cell has 72 O, 36 Zr, Si, 6 C, 18 H and 2 N in all, on 1.33 nm², which makes 0.75 of the added species per nm².", "definition": "A binding energy is the energy that takes one electron out of that atom's core shell, with the other electrons relaxed and the nuclei held, as in the main line of an X-ray photoelectron spectrum (XPS). It counts from the clean face's vacuum level, with the substrate's own lines held where they are on the clean face, as spectra are aligned in practice. A measured spectrum counts from the sample's Fermi level, and so lies several eV lower, so it's the distances between the lines here, the substrate's included, that compare with one. A shift is this line less the other, so that a positive one is a higher binding energy. Its initial-state part is the change in the depth of the shell's Kohn–Sham level without a hole, and its final-state part is the rest, which is negative where the hole is better screened. Satellites, multiplets and vibrations are left out.", "method": "Plane-wave PAW DFT in VASP 6.6.1, in r²SCAN, HSE06 and PBEsol, all on that one structure, with a cutoff of 450 eV, real-space projectors, Gaussian smearing of 0.05 eV, the Γ point, and the Coulomb kernel cut off across the vacuum. The PAW files are O, Zr_sv, Si_GW, C, H and N_GW. Each energy is the difference of two self-consistent total energies, with and without the hole (ΔSCF). The hole is spherical and has no spin, and the rest of the core is frozen. The runs have no spin. The electron leaves the slab. Our own classical correction turns the thin slab, with a hole in every cell, into a thick solid with one hole. It treats the hole as a charge in a layered dielectric (after Komsa and Pasquarello, Phys. Rev. Lett. 110, 095505, 2013), whose permittivity is the slab's own answer to a field in r²SCAN. With a hole the bands' fillings are held, with few or no empty bands, so VASP's warnings of too few bands and of their order are expected. The energy is minimised until a step gains under 3 meV, or for at most 16 steps (twice, if those still gain over 30), in PBEsol from the ground state's orbitals, and then in each other functional from the last one's. That aims at the state which grows out of the ground state, though where the hole pulls an empty level down, electrons can drift into it. Charges are Bader's, from critic2, and count the hole's own. They're only a rough guide to a shift, since a hole makes its atom's basin swell, and the border between two atoms of one element moves easily. So a species' gain of Bader electrons overstates what the hole draws from the slab, most of all where its atom is bonded to the surface. A bond here is a distance within about 0.4 Å of the sum of two covalent radii.", "scale": "The calculation gives only differences, so each functional is made to match one measured line of each element, which no shift depends on: Si 2p3/2 at 107.1 eV in SiH4 gas (our estimate from the 107.3 eV that Ozaki et al., 2016 give for Si 2p, which we take for the doublet's centre); N 1s at 405.52 eV in NH3 gas (as given by Jana and Herbert, 2023); C 1s at 290.84 eV in CH4 gas (as given by Wang and Chong, 2025); Zr 3d5/2 at 178.8 eV from the Fermi level in zirconium (as given by the X-Ray Data Booklet), with HSE06 made to match r²SCAN on ZrCl4 gas instead; O 1s at 539.9 eV in H2O gas (as given by Ozaki et al., 2016). ", "known_errors": "Our lab check was on OH, water and small molecules on oxides, half of them on TiO₂. r²SCAN missed 14 measured shifts between two lines of one element in one sample by 0.30 eV on average, or 11% of their mean size (HSE06 by 0.31 eV and PBEsol by 0.29 eV), and by 1.1 at most, and had the right sign in 14 of the 14 of 0.2 eV or more. It missed 4 distances between lines of unlike elements by 0.34 eV on average, or 0.16% (HSE06 by 0.26 eV and PBEsol by 0.53 eV), and by 0.5 at most. That met our own marks. It had no case like this one, with such a species on this sort of substrate, so these values' errors may be larger. A transition metal's own line in a compound is less sure: r²SCAN missed 6 measured shifts of Ti, Cr, Fe and Co between gases by 0.45 eV on average, or 18% (HSE06 by 0.30 eV). The scale of Zr is set in a metallic crystal, and carries over to other materials less well. On such scales r²SCAN's binding energies of gases were off from measurements by -0.1 to +0.1 eV for Sn, -1.2 to -0.3 eV for Ti, -1.1 to -0.3 eV for Cr, +0.3 to +0.4 eV for Fe and +0.2 to +0.9 eV for Co (at most 0.3%), and no other element was tested. A distance between such a line and another element's has that error too, and shifts between like compounds should be surer. On the molecules by which we chose the PAW files, r²SCAN's shifts differed on average from those of all-electron PySCF, whose whole core relaxes, by 0.18 eV for Si (7%; 6 molecules; 0.11 eV in the final-state part alone), 0.04 eV for N (1%; 8 molecules; 0.02 eV in the final-state part alone), 0.05 eV for C (1%; 10 molecules; 0.03 eV in the final-state part alone), 0.05 eV for Zr (2%; 4 molecules; 0.05 eV in the final-state part alone) and 0.03 eV for O (2%; 8 molecules; 0.05 eV in the final-state part alone). In tests on a few insulators and semiconductors, a line moved by 0.03 eV on average and 0.16 at most with the holes twice as far apart, at the same coverage (21 holes, in PBEsol); by 0.03 eV on average and 0.10 at most with a thicker slab (9 holes, in PBEsol); by 0.01 eV on average and 0.08 at most with a finer k-mesh (15 holes, in PBEsol); by 0.03 eV on average and 0.13 at most with a cutoff of 600 eV and exact projectors (9 holes, in r²SCAN). Between our thin slabs of one compound, the distance of the substrate's own lines from each other varies by up to about 0.4 eV (0.7 in SrTiO₃). No shift of a surface species from a free molecule was checked against measurements, and such a one also has the error of the face's vacuum level. The lines are for this coverage, and include the field of the species in the other cells. In three PBEsol tests outside metals, a quarter of the coverage moved a line by 0.14 to 0.37 eV, or 14 to 27% of the species' change to the vacuum level. A line also depends on its structure: bonds 0.02 Å shorter moved one molecule's Hf 4f by 0.22 eV.", "substrate": {"about": "Its own lines are of a hole on one atom near the clean slab's middle, which is only 4 Å under its outermost atoms, moved by their initial-state shifts to the mean of that element's atoms there.", "binding_energy_eV": {"Zr 3d5/2": {"r²SCAN": 186.73, "HSE06": 186.76, "PBEsol": 186.43}, "O 1s": {"r²SCAN": 535.15, "HSE06": 535.18, "PBEsol": 535.34}}, "standard_deviation_of_those_atoms'_levels_in_r²SCAN_eV": {"Zr": 0.09, "O": 0.29}, "electronic_permittivity_in_the_slab's_middle_in_r²SCAN": 4.9, "change_of_the_vacuum_level_from_the_clean_face's_in_r²SCAN_eV": -1.09}, "lines": [{"line": "Si 2p3/2", "atom": "Si1", "which_is": "Si in SiMe2(NMe2)2, bonded to 2 N and 2 C", "atoms_like_it_with_itself": 1, "bond_lengths_ang": {"N": [1.8, 1.8], "C": [1.87, 1.88]}, "height_over_the_clean_face's_outermost_heavy_atom_ang": 2.2, "binding_energy_eV": {"r²SCAN": 106.76, "HSE06": 106.82, "PBEsol": 106.7}, "shifts": [{"from": "free SiMe2(NMe2)2's Si bonded to 2 N and 2 C", "eV": {"r²SCAN": 0.82, "HSE06": 0.85, "PBEsol": 0.8}, "initial-state_part_in_r²SCAN_eV": 1.94, "final-state_part_in_r²SCAN_eV": -1.12}], "in_r²SCAN": {"bader_charge_without_and_with_the_hole_e": [2.9, 2.25], "species'_gain_of_bader_electrons_with_the_hole": 0.14, "correction_for_the_hole's_images_already_included_eV": 2.74}}, {"line": "N 1s", "atom": "N2", "which_is": "N in SiMe2(NMe2)2, bonded to 2 C and Si, and to Zr of the surface", "atoms_like_it_with_itself": 2, "bond_lengths_ang": {"C": [1.48, 1.49], "Si": [1.8], "surface Zr": [2.54]}, "height_over_the_clean_face's_outermost_heavy_atom_ang": 1.7, "binding_energy_eV": {"r²SCAN": 404.47, "HSE06": 404.56, "PBEsol": 404.6}, "shifts": [{"from": "free SiMe2(NMe2)2's N bonded to 2 C and Si", "eV": {"r²SCAN": 0.82, "HSE06": 0.88, "PBEsol": 0.79}, "initial-state_part_in_r²SCAN_eV": 2.16, "final-state_part_in_r²SCAN_eV": -1.34}], "in_r²SCAN": {"bader_charge_without_and_with_the_hole_e": [-1.49, -1.31], "species'_gain_of_bader_electrons_with_the_hole": 0.15, "correction_for_the_hole's_images_already_included_eV": 2.68}}, {"line": "C 1s", "atom": "C3", "which_is": "C in SiMe2(NMe2)2, bonded to 3 H and N", "atoms_like_it_with_itself": 4, "bond_lengths_ang": {"H": [1.09, 1.09, 1.1], "N": [1.49]}, "height_over_the_clean_face's_outermost_heavy_atom_ang": 2.4, "binding_energy_eV": {"r²SCAN": 290.99, "HSE06": 291.03, "PBEsol": 290.95}, "shifts": [{"from": "free SiMe2(NMe2)2's C bonded to 3 H and N", "eV": {"r²SCAN": -0.05, "HSE06": -0.02, "PBEsol": -0.07}, "initial-state_part_in_r²SCAN_eV": 1.11, "final-state_part_in_r²SCAN_eV": -1.16}], "in_r²SCAN": {"bader_charge_without_and_with_the_hole_e": [0.28, -0.81], "species'_gain_of_bader_electrons_with_the_hole": 0.12, "range_of_the_like_atoms'_initial-state_shifts_from_this_one_eV": [-0.06, 0.19], "correction_for_the_hole's_images_already_included_eV": 2.72}}, {"line": "C 1s", "atom": "C4", "which_is": "C in SiMe2(NMe2)2, bonded to 3 H and Si", "atoms_like_it_with_itself": 2, "bond_lengths_ang": {"H": [1.09, 1.09, 1.09], "Si": [1.87]}, "height_over_the_clean_face's_outermost_heavy_atom_ang": 1.9, "binding_energy_eV": {"r²SCAN": 289.59, "HSE06": 289.63, "PBEsol": 289.61}, "shifts": [{"from": "free SiMe2(NMe2)2's C bonded to 3 H and Si", "eV": {"r²SCAN": 0.01, "HSE06": 0.03, "PBEsol": -0.03}, "initial-state_part_in_r²SCAN_eV": 1.21, "final-state_part_in_r²SCAN_eV": -1.2}], "in_r²SCAN": {"bader_charge_without_and_with_the_hole_e": [-0.78, -1.42], "species'_gain_of_bader_electrons_with_the_hole": 0.11, "range_of_the_like_atoms'_initial-state_shifts_from_this_one_eV": [0.0, 0.18], "correction_for_the_hole's_images_already_included_eV": 2.68}}, {"line": "Zr 3d5/2", "atom": "Zr5", "which_is": "surface Zr bonded to 6 O, and to N of the species", "atoms_like_it_with_itself": 1, "bond_lengths_ang": {"O": [2.01, 2.06, 2.12, 2.24, 2.29, 2.29], "species N": [2.54]}, "height_over_the_clean_face's_outermost_heavy_atom_ang": -0.8, "binding_energy_eV": {"r²SCAN": 186.59, "HSE06": 186.62, "PBEsol": 186.28}, "shifts": [{"from": "the substrate's own line", "eV": {"r²SCAN": -0.14, "HSE06": -0.14, "PBEsol": -0.15}, "initial-state_part_in_r²SCAN_eV": -0.17, "final-state_part_in_r²SCAN_eV": 0.03}], "in_r²SCAN": {"bader_charge_without_and_with_the_hole_e": [2.64, 2.68], "correction_for_the_hole's_images_already_included_eV": 2.33}}, {"line": "Zr 3d5/2", "atom": "Zr6", "which_is": "surface Zr bonded to 6 O, and to N of the species", "atoms_like_it_with_itself": 1, "bond_lengths_ang": {"O": [2.06, 2.1, 2.13, 2.18, 2.26, 2.29], "species N": [2.55]}, "height_over_the_clean_face's_outermost_heavy_atom_ang": -1.0, "binding_energy_eV": {"r²SCAN": 186.89, "HSE06": 186.94, "PBEsol": 186.56}, "shifts": [{"from": "the substrate's own line", "eV": {"r²SCAN": 0.16, "HSE06": 0.18, "PBEsol": 0.13}, "initial-state_part_in_r²SCAN_eV": 0.19, "final-state_part_in_r²SCAN_eV": -0.03}], "in_r²SCAN": {"bader_charge_without_and_with_the_hole_e": [2.65, 2.67], "correction_for_the_hole's_images_already_included_eV": 2.31}}], "agreement_of_the_functionals": {"shifts_whose_sign_they_agree_on": 4, "shifts_whose_sign_they_disagree_on": 0, "other_shifts_within_0.1_eV_of_zero_in_one_or_more": 2, "their_mean_span": "0.05 eV, or 15% of the shifts' mean size"}, "clean_face's_top_atoms'_binding_energies_in_r²SCAN_eV": ["Zr bonded to 6 O, 1.4 Å deep: 186.75", "Zr bonded to 7 O, 1.4 Å deep: 186.50"], "structure": {"about": "In Å, with z along the outward normal. The atoms with lines are numbered, and the rest of the species and the slab's nearest atoms follow.", "cell_ang": [[11.97, 0.0, 0.0], [-4.981, 11.115, 0.0], [0.0, 0.0, 24.0]], "atoms": ["Si1 0.00 0.00 0.00", "N2 -0.95 -1.42 -0.56", "C3 -0.43 -2.63 0.15", "C4 1.81 -0.32 -0.31", "Zr5 -0.58 -1.78 -3.06", "Zr6 -0.53 1.68 -3.28", "H 2.31 0.54 -0.76", "H 2.33 -0.53 0.63", "H 1.93 -1.18 -0.97", "C -0.29 0.13 1.85", "H -1.34 0.17 2.13", "H 0.21 1.01 2.26", "H 0.15 -0.74 2.35", "C -2.40 -1.37 -0.30", "H -2.61 -1.28 0.77", "H -2.88 -0.55 -0.83", "H -2.84 -2.32 -0.63", "H -0.72 -2.61 1.20", "H 0.65 -2.70 0.05", "H -0.87 -3.51 -0.32", "C 0.46 2.62 -0.23", "N -0.48 1.57 -0.73", "C -1.85 2.00 -0.33", "H 1.48 2.40 -0.51", "H 0.39 2.74 0.86", "H 0.20 3.57 -0.70", "H -2.61 1.41 -0.83", "H -1.98 3.04 -0.63", "H -1.99 1.94 0.75", "O 1.04 -2.67 -2.26", "O 0.34 -2.59 -4.72", "O -1.76 0.10 -2.77", "O -0.45 1.34 -5.35", "O 0.71 -0.11 -3.16", "O 1.53 2.24 -3.31", "O -2.55 2.15 -4.15", "O -2.45 -1.72 -4.39", "O -1.80 -3.70 -2.74", "O -1.13 3.82 -2.76", "O 1.63 4.77 -2.24", "O -4.68 1.03 -2.24", "Zr 2.65 0.44 -3.67", "O 4.52 0.04 -2.77", "Zr -3.60 0.20 -3.72", "Zr 2.06 -3.49 -3.71", "Zr 0.10 5.65 -3.16", "Zr -3.66 -3.28 -3.67", "O -4.81 -1.46 -3.38", "Zr -3.00 4.16 -3.68", "O 3.09 -1.57 -4.20", "Zr -2.20 2.21 -6.26", "O 3.94 -3.57 -2.69"]}, "run_times": ["the ground state of a slab in VASP, in PBEsol and then r²SCAN and then HSE06, with its answer to a field (135 atoms): 3,052 s on 16 vCPUs (Intel Xeon).", "a core hole of a slab in VASP, in PBEsol and then r²SCAN and then HSE06, 6 runs (135 atoms): 2,013 to 2,257 s each on 16 vCPUs (AMD EPYC, Intel Xeon)."]}